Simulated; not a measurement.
{"guest": "S", "face": "Ni(111)", "about": "S in place of Ni, from the face inwards. That bears on whether it gathers at the face of a growing film of Ni, or is buried in it.", "method": "Plane-wave PAW DFT in VASP 6.6.1, with its usual datasets at 450 eV. rev-vdW-DF2 made the structures, from the proposals of the learned potential PET-MAD. RPBE, BEEF-vdW and r²SCAN+rVV10 are single points on those, with all lengths scaled to each one's own lattice. The face is an ideal one, in a small cell with no other defect, and energies are electronic unless they say otherwise. The slab is Ni54, 10.1 Å thick with its lowest 18 atoms held, in a cell of 0.48 nm² by 23.6 Å. Its k-mesh is 3×3 for structures and 5×5 for energies, which are extrapolated from a Gaussian smearing of 0.2 eV, and have a dipole correction. The slab is a ferromagnet in every run, and rev-vdW-DF2's nonlocal term has its form for spin. Against rev-vdW-DF2's, lengths are +1.8% in RPBE, +1.2% in BEEF-vdW, -0.6% in r²SCAN+rVV10. The guest is counted from H2S less H2, in the gas, and the atom that it replaces from ferromagnetic solid Ni.", "search": "One Ni atom was replaced in each of 3 of its planes. At each site, PET-MAD relaxed 32 starts up to 1.5 Å off the site, and DFT the lowest one or two that stayed within 2.4 Å of it and left the other atoms on theirs. Any structure in which whole planes of the film had slid was set aside, even if lower, since these values are for the unfaulted film. The guest may be lower between the atoms, on top of the face, or where a neighbour has filled the site, none of which is sought here, and nor is any barrier.", "known_errors": ["Our check against measurements, mostly quoted ones, had only lone atoms in pure metals, with no halogen and only two on a lattice site. It added the interstitials' zero-point energies. For the deepest H's energy against the enthalpy of solution in the bulk, in 14 cases (H), rev-vdW-DF2 was off by a mean 0.11 eV (24% of their mean size), and by 21% in the changes between them, which met our mark. The first figure is 42% in RPBE, 52% in BEEF-vdW and 23% in r²SCAN+rVV10. For the face's state against the deepest, beside the enthalpy of segregation, in 15 cases (C, S, Si and H), rev-vdW-DF2 was off by a mean 0.29 eV (23% of their mean size), and by 56% in the changes between them, which missed our mark. The first figure is 25% in RPBE, 25% in BEEF-vdW and 30% in r²SCAN+rVV10. Those on a lattice site were off by 0.70 eV (50%) and 0.75 eV (79%), against measurements that we had marked beforehand as weak.", "In random samples, the differences between a case's states and tops moved by a mean 0.01 eV (1% of their mean size) and at most 0.10 eV, in 174 cases, with two more k-points each way in rev-vdW-DF2. Lone atoms' formation energies then moved by a mean 0.01 eV (1% of their mean size) and at most 0.14 eV, in 171 cases. The Bader charges' grid wasn't tested.", "Our DFT code, a second code with its own datasets, differed on the energies between states and tops by a mean 0.02 eV (1% of their mean size) and at most 0.14 eV, in 122 cases, and in r²SCAN+rVV10 by a mean 0.02 eV (1% of their mean size) and at most 0.15 eV, in 122 cases. It didn't repeat the formation energies.", "On lattice sites, a larger slab moved those differences in rev-vdW-DF2 by a mean 0.11 eV (13% of their mean size) and at most 0.53 eV, in 18 cases, and the formation energies by a mean 0.09 eV (5% of their mean size) and at most 0.59 eV, in 20 cases.", "Between the atoms, a larger slab moved those differences in rev-vdW-DF2 by a mean 0.08 eV (4% of their mean size) and at most 0.37 eV, in 9 cases, and the formation energies by a mean 0.05 eV (4% of their mean size) and at most 0.20 eV, in 9 cases.", "With three times the starts, on the same potential, 1 of 119 states and 1 of 15 tops were new or over 0.05 eV lower."], "sites": [{"site_under_the_outermost_atoms_Å": 0.0, "the_guest_lies": "in the site", "formation_energy_eV": {"rev-vdW-DF2": -1.18, "RPBE": -0.5, "BEEF-vdW": -0.84, "r²SCAN+rVV10": -1.07, "range": "0.68 eV, 76% of their mean size", "signs": "agree"}, "energy_over_that_at_4.0_Å_eV": {"rev-vdW-DF2": -1.47, "RPBE": -1.45, "BEEF-vdW": -1.43, "r²SCAN+rVV10": -1.61, "range": "0.18 eV, 12% of their mean size", "signs": "agree"}, "in_rev-vdW-DF2": {"move_off_the_site_Å": 0.19, "height_over_the_clean_face's_outermost_atoms_Å": -0.01, "nearest_neighbours_Å": {"Ni": [2.33, 2.34, 2.38, 2.39, 2.47, 2.52, 2.56, 2.65, 2.65]}, "bader_charge_e": -0.57, "largest_move_of_a_film_atom_Å": 0.04, "change_of_the_cell's_moment_μB": -1.2, "it_and_its_neighbours_Å": "S 0.00 0.00 -0.01; Ni 2.33 0.07 0.02; Ni 1.07 -2.07 0.02; Ni 1.05 0.79 -1.99; Ni -0.18 -1.34 -1.98; Ni 1.05 2.23 0.01; Ni -1.43 -2.08 0.01; Ni -1.42 0.80 -1.99; Ni -1.42 2.24 0.00; Ni -2.65 0.08 0.00"}}, {"site_under_the_outermost_atoms_Å": 2.0, "the_guest_lies": "in the site", "formation_energy_eV": {"rev-vdW-DF2": 0.32, "RPBE": 0.97, "BEEF-vdW": 0.64, "r²SCAN+rVV10": 0.66, "range": "0.65 eV, 100% of their mean size", "signs": "agree"}, "energy_over_that_at_4.0_Å_eV": {"rev-vdW-DF2": 0.03, "RPBE": 0.02, "BEEF-vdW": 0.04, "r²SCAN+rVV10": 0.12, "range": "0.10 eV, of values near zero", "signs": "too near zero to tell"}, "in_rev-vdW-DF2": {"move_off_the_site_Å": 0.41, "height_over_the_clean_face's_outermost_atoms_Å": -1.65, "nearest_neighbours_Å": {"Ni": [2.21, 2.23, 2.3, 2.31, 2.33, 2.45, 2.54, 2.65, 2.68]}, "bader_charge_e": -0.45, "largest_move_of_a_film_atom_Å": 0.12, "change_of_the_cell's_moment_μB": -2.2, "it_and_its_neighbours_Å": "S 0.00 0.00 -1.65; Ni 1.23 -0.53 0.11; Ni -1.29 -0.52 0.09; Ni 1.20 -1.93 -1.98; Ni -0.03 1.63 -0.01; Ni -1.27 -1.92 -1.98; Ni 2.42 0.23 -1.99; Ni -2.50 0.23 -1.99; Ni -0.04 -1.19 -4.02; Ni 1.21 2.37 -2.00"}}, {"site_under_the_outermost_atoms_Å": 4.0, "the_guest_lies": "in the site", "formation_energy_eV": {"rev-vdW-DF2": 0.29, "RPBE": 0.95, "BEEF-vdW": 0.6, "r²SCAN+rVV10": 0.54, "range": "0.66 eV, 111% of their mean size", "signs": "agree"}, "in_rev-vdW-DF2": {"move_off_the_site_Å": 0.22, "height_over_the_clean_face's_outermost_atoms_Å": -4.05, "nearest_neighbours_Å": {"Ni": [2.29, 2.34, 2.36, 2.41, 2.41, 2.42, 2.56, 2.56, 2.57, 2.63, 2.64, 2.69]}, "bader_charge_e": -0.51, "largest_move_of_a_film_atom_Å": 0.04, "change_of_the_cell's_moment_μB": -1.6, "it_and_its_neighbours_Å": "S 0.00 0.00 -4.05; Ni -1.11 -2.00 -4.00; Ni -2.33 0.17 -4.00; Ni 0.14 -1.27 -6.03; Ni -1.09 -0.54 -1.97; Ni 1.38 -1.97 -4.00; Ni -1.09 0.88 -6.03; Ni 1.39 -0.54 -1.97; Ni -1.09 2.32 -3.99; Ni 1.39 0.88 -6.02; Ni 2.63 0.17 -4.00; Ni 0.15 1.61 -1.96; Ni 1.38 2.31 -4.00"}}], "run_times": ["rev-vdW-DF2 single points on a crystal at several volumes in VASP (1 atoms): 356 s on 16 vCPUs (AMD EPYC).", "RPBE single points on a crystal at several volumes in VASP (1 atoms): 41 s on 16 vCPUs (AMD EPYC).", "BEEF-vdW single points on a crystal at several volumes in VASP (1 atoms): 380 s on 16 vCPUs (AMD EPYC).", "r²SCAN+rVV10 single points on a crystal at several volumes in VASP (1 atoms): 106 s on 16 vCPUs (AMD EPYC).", "a search with the learned potential PET-MAD, 4 runs (54 atoms): 43 to 102 s each on 16 vCPUs (AMD EPYC, Intel Xeon).", "rev-vdW-DF2 relaxation of a slab in VASP, with the learned potential PET-MAD choosing the steps, 6 runs (54 atoms): 1,808 to 4,560 s each on 16 vCPUs (AMD EPYC).", "rev-vdW-DF2 single point on a slab in VASP, with Bader's charges by critic2, 4 runs (54 atoms): 1,609 to 5,295 s each on 16 vCPUs (AMD EPYC, Intel Xeon).", "RPBE, BEEF-vdW and r²SCAN+rVV10 single points on a slab in VASP, 4 runs (54 atoms): 7,857 to 17,860 s each on 16 vCPUs (AMD EPYC, Intel Xeon).", "rev-vdW-DF2 relaxation of a molecule, and its single points in four functionals, in VASP, 2 runs (2 to 3 atoms): 132 to 206 s each on 16 vCPUs (AMD EPYC)."]}